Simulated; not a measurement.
{"formula": "Zr2ZnAs", "space_group": "P2_1/m", "property": "plasma frequency and Fermi velocity", "method": {"name": "r²SCAN", "program": "The DFT code and BoltzTraP2 26.3.1", "known_error": "In our tests on 28 metals, its plasma frequencies missed the measured ones by 13% in the median and were mostly too high, most of all in the magnets Fe and FeSn, at 1.7 and 2.6 times the measured."}, "notes": ["BoltzTraP2 interpolated the bands from 1036 irreducible k-points. The sums over the Fermi surface are at 300 K, without spin–orbit coupling. The plasma frequency is Drude's, unscreened. All electrons are taken to have one mean free path λ, which isn't calculated. Correlations that make electrons heavier are left out."], "values": {"plasma_frequency_eV": 3.57, "rms_fermi_velocity_1e5_m_per_s": 4.61, "resistivity_times_mean_free_path_1e-16_ohm_m2": 18.2, "lowest_plasma_frequency_eV": 2.39, "highest_plasma_frequency_eV": 4.82, "resistivity_times_mean_free_path_along_best_axis_1e-16_ohm_m2": 10.0, "resistivity_times_mean_free_path_along_worst_axis_1e-16_ohm_m2": 39.2}, "structure": {"cell": {"a": 5.405, "b": 3.806, "c": 7.711, "beta": 110.53}, "sites": [["Zr", "2e", 0.2093, 0.25, 0.4321], ["Zr", "2e", 0.2172, 0.25, 0.9246], ["Zn", "2e", 0.6788, 0.25, 0.7939], ["As", "2e", 0.6572, 0.25, 0.2917]], "relaxed_in": "r²SCAN", "starting_structure": "a calculated one from the Alexandria database"}, "ground_state": {"method": "r²SCAN", "program": "dft", "energy_above_hull_meV_per_atom": 39, "magnetic_order": "none"}, "notes_on_the_results": {"notes": ["The plasma frequency is 4.82 eV along b, 3.03 along a and 2.39 normal to the ab plane, with a root mean square of 3.57. On their own k-mesh, these sums have 0.43 states per eV and atom at the Fermi level.", "The resistivity times λ is 10.0 × 10⁻¹⁶ Ω m² along b, 25.4 at 2° from a and 39.2 at 2° from the normal to the ab plane, with a harmonic mean of 18.2."]}, "run_times": {"this_property": ["r²SCAN single point with band energies, 5 runs (8 atoms, 288 k-points): from 9 s (bands at 158 k-points) to 16 s (bands at 320 k-points) on 16 vCPUs (AMD EPYC), summing to 63 s.", "BoltzTraP2, band interpolation and Boltzmann transport, 3 runs (8 atoms, 5 bands): from 3 s (380 irreducible k-points) to 7 s (1,036 irreducible k-points) on 4 vCPUs (Intel Xeon), summing to 15 s.", "Together these used 18 vCPU-minutes."]}}